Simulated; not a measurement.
{"formula": "AgPb5Cl12", "space_group": "C2/m", "property": "refractive index and optical absorption", "method": {"name": "r²SCAN+rVV10 by independent particles, moved to HSE06's gap, without excitons, local fields, phonons or spin–orbit coupling", "program": "dft", "known_error": "We have no test on magnets, and in our tests on 54 other crystals with direct gaps over 1.2 eV, it missed the refractive index measured below the gap by 3% on average."}, "notes": ["The onsets share the error of HSE06's gap. We have no test on such magnets, and in our tests on 44 magnetic insulators of 3d metals HSE06 missed the measured gap by 0.7 eV on average.", "The remaining notes are on the crystal's structure and ground state.", "Without a U, the gap in r²SCAN+rVV10 of a compound with moments on an open d shell can be several times too narrow.", "r²SCAN+rVV10 can choose the wrong magnetic order, or give one to a crystal that really has none."], "caution": "Some of these results are doubtful; see the notes after them.", "structure": {"cell": {"a": 7.568, "b": 12.819, "c": 11.305, "beta": 105.47}, "sites": [["Ag", "2a", 0, 0, 0], ["Pb", "2d", 0, 0.5, 0.5], ["Pb", "4g", 0, 0.3402, 0], ["Pb", "4h", 0, 0.1661, 0.5], ["Cl", "4i", 0.1182, 0, 0.3677], ["Cl", "4i", 0.2987, 0, 0.8613], ["Cl", "8j", 0.1136, 0.3308, 0.3617], ["Cl", "8j", 0.201, 0.1395, 0.1171]], "relaxed_in": "r²SCAN+rVV10", "starting_structure": "a calculated one from the Alexandria database"}, "values": {"refractive_index_at_long_wavelengths": 2.07, "electronic_permittivity": 4.28, "refractive_index_at_589_nm": 2.11, "refractive_index_at_589_nm_by_polarisation": {"at 36° from c": 1.97, "at 52° from a": 2.08, "along b": 2.26}, "birefringence_at_long_wavelengths": 0.17, "birefringence_at_589_nm": 0.284, "abbe_number": null, "onset_of_direct_absorption_at_1_per_μm_eV": 1.51, "onset_above_band_gap_eV": 0.01, "onset_of_direct_absorption_at_10_per_μm_eV": 5.08, "direct_absorption_at_589_nm_per_μm": 1.8, "efficiency_of_an_ideal_solar_cell_0.5_μm_thick_by_direct_absorption_percent": 23.2}, "ground_state": {"method": "r²SCAN+rVV10", "program": "dft", "energy_above_hull_meV_per_atom": 90, "magnetic_order": "antiferromagnetic", "kind_of_order_is_decided_in_this_method": false}, "notes_on_the_results": {"notes": ["Every transition is moved up by 0.83 eV, which makes the least direct gap 1.51 eV, as in HSE06. That is also its band gap, to within 0.02 eV.", "The transition across r²SCAN+rVV10's least direct gap is forbidden or nearly so: its Kane energy 2|p|²/m is under 0.01 eV. No transition at that point up to 3.0 eV higher has a mean Kane energy of 1 eV.", "Some polarisation reaches 1 per μm at 1.51 eV, but from 1.59 to 1.75 eV none does, and only at 1.86 eV do they all. The first polarisation lies perpendicular to the bc plane and the last at 39° from b, 84° apart. In between, the strongest absorption falls back to 0.00 per μm, at 1.66 eV.", "Up to 9 eV, the mean ε₂, smoothed by 0.1 eV, has peaks of 0.64 at 1.9 eV, 1.0 at 3.3 eV, 0.65 at 4.1 eV and 10 at 6.7 eV.", "Light of 589 nm lies above the direct gap, so the index there is the real part of a complex one, which we haven't tested and which can change fast with the wavelength. The mean index doesn't rise from 656 nm to 486, where it is 2.15 and 2.12, so it has no Abbe number.", "Sunlight (AM1.5G) offers 29.0 mA/cm² above the band gap of 1.50 eV, of which a film 500 nm thick on a mirror, with no reflection at its front, absorbs 21.1. With only the radiative loss of a perfect absorber with that gap, a film's efficiency would be 23.2%. That is as uncertain as the absorption near the edge.", "The shift exceeds the gap that it corrects, so the strength of the absorption near the edge is uncertain. Where that absorption is strong, the index is uncertain too, even at long wavelengths. In a magnet one shift for all transitions is crude, and those within an ion's own shell, which colour many such crystals, are missing. Local fields would lower the index and the absorption most for light polarised perpendicular to its layers. In our tests on four layered semiconductors, that index less the one within the layers was 0.2 to 0.6 too high, so a large birefringence may be half the real one, and a small one many times too small or of the wrong sign. If p, d or f levels of Pb form a band edge, spin–orbit coupling mixes them, which can brighten a weak or forbidden transition, though not one that parity forbids, and can shrink the spread between polarisations.", "A weaker band lies below the main absorption, and the onset at 1 per μm may be either's.", "The remaining notes are on the crystal's structure and ground state.", "The crystal's relaxation moved far from the starting structure.", "The magnetic order is undecided, since the lowest states are too close to rank with confidence. The spins lie 7.4 Å or more apart and hardly couple, so they would be paramagnetic at all but the lowest temperatures.", "The gap depends on the order: in r²SCAN+rVV10 and on the same k-points, another state, with a net moment of 1.0 μB per formula unit, has a gap that is 0.08 eV narrower.", "The ground state's band edges weren't searched for again with spin–orbit coupling, so its gap with that may be too wide."]}, "run_times": {"this_property": ["HSE06 single point with band energies (36 atoms, 6 k-points, bands at 7 k-points, spin-polarised): 56 s on 32 vCPUs (AMD EPYC).", "r²SCAN+rVV10 single point with independent-particle optics (36 atoms, 48 k-points, 24-point k-mesh for the optics, 358 bands, k·p interpolation between the k-points, spin-polarised): 2.0 min on 16 vCPUs (AMD EPYC).", "r²SCAN+rVV10 single point with independent-particle optics (36 atoms, 48 k-points, 1 k-point for the optics, 56 empty bands, spin-polarised): 81 s on 16 vCPUs (AMD EPYC).", "Together these used 83 vCPU-minutes."]}}